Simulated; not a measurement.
{"material": "HfO2 with Eu on 6.25% of the cation sites and compensating vacancies on 1.56% of the O sites, stress-free", "series": ["HfO2 with 2 X on cation sites and 1 anion vacancy, in a cell of 32 formula units, stress-free: the element X changes", "Fluorite oxides with 2 Eu on cation sites and 1 anion vacancy, in a cell of 32 formula units, stress-free: the host changes", "HfO2 with 2n Eu on cation sites and n anion vacancies, in a cell of 32 formula units, stress-free: the number n changes"], "method": "Plane-wave PAW DFT in our DFT code, with static nuclei, in a neutral periodic cell of 32 formula units, Hf30Eu2O63. Structures were searched with the learned potential PET-MAD, which also proposed the steps, and relaxed on r²SCAN+rVV10's forces at the k-point (¼, ¼, ¼). Values in r²SCAN, PBEsol and LDA are each relaxed again in that functional, on its own lattice, and HSE06's are single points on the r²SCAN+rVV10 structures. Energies, gaps and charges are taken on four k-points that include Γ, after a search for lower electronic states, which also tries spin in the main method, and in the others if the gap is narrow. A gap is between the last filled and the first empty level there, a defect's included. The smooth cutoff is centred at 570 eV, or 510 eV in HSE06. The cell's edges are free and its angles held. The polar phase's long axis is a, its polar and spacer layers alternate along b, and its polar axis is c. Space groups are those of the pure oxides. The starting state was tested for a plateau by relaxing its atoms further, towards 0.001 eV/Å, and then its cell if they moved, and any fall of over 0.5 meV per formula unit was kept. The reversed states and any minimum on a route weren't tested so. The cations are in one fixed quasi-random arrangement. The 4f shell of Eu is held in the core. Coordinations are Hoppe's effective ones, with their weighted bond lengths. The dopants' and vacancies' sites aren't searched again in the reversed state, so it can differ in energy. Uniform reversal is a climbing elastic band on which the rows of anions along c are held in step, as is the ions' net shift along a and b. The atoms are otherwise free. A barrier is its top over the starting state. That top wasn't tested for a second unstable direction, so a lower way may lie beside it. The polarisation is half the charge that a reversal moves along c, by Berry phases. Those phases, and the images' and the reversed state's energies, are at (¼, ¼, ¼). The steepest slope is the field along c at which the band's own path would run downhill throughout. Nothing is relaxed in a field, so it only estimates the intrinsic coercive field. Real films switch by nuclei and moving walls, at lower fields. The free path holds no atoms, and its barrier depends on the cell's size. It was searched with PET-MAD, on which its way between the saddles rests. The other methods have only the saddle that is highest in the main one.", "known_errors": ["The checks against measurements give mean differences, for r²SCAN+rVV10 unless another method is named. Our marks were set beforehand. A value's is in brackets, and changes between compositions or stresses have to be within 50% of their size, with 80% going the right way.", "The polarisation by the tetragonal route, against spontaneous ones inferred from Y-doped HfO2 films: 12% off on 3 values (mark 20%). This met our marks.", "That polarisation, against √3 times the remanent one of (111) HfO2 films with Ce, Y or Zr: 2.1 times as large on 5 values (mark 20%); the changes are 46% off; 2 of 2 go the right way. This missed our marks. A remanent value counts only the part of a film that is polar and switches.", "The steepest slope of a uniform reversal's energy against its polarisation, on the route where it's least, against the coercive fields along c of (111) HfO2 films with Ce, Y or Zr: 7.7 times as large on 5 values (mark 50%). This missed our marks. Films switch by nuclei and moving walls.", "Barriers have no measured values. Other dopants weren't checked, nor the effects of vacancies or strain.", "VASP's r²SCAN+rVV10 differs by 4% on 22 barriers (of 74 meV per formula unit on average).", "In undoped crystals, on 24 barriers (of 106 meV per formula unit on average), the differences from the RPA are 5% for r²SCAN+rVV10, 7% for r²SCAN, 5% for PBEsol, 9% for LDA and 12% for HSE06.", "The free path is searched twice, the second time harder, and the lower sound one is kept. ", "Our DFT code warns that the Berry phases' mesh is coarse, but 2×2×4 k-points changed 15 polarisations by 0.3% at most.", "Another quasi-random arrangement of the dopants changed 48 uniform barriers by 11% on average, and 37 meV per formula unit at most."], "starting_state": {"r²SCAN+rVV10": {"a_b_c_A": [5.253, 5.037, 5.077], "volume_per_cation_site_A3": 33.59, "by_element": {"Eu": {"coordination": 6.4, "bond_A": 2.303, "bader_charge_e": 2.2}, "Hf": {"coordination": 6.7, "bond_A": 2.129, "bader_charge_e": 2.73}, "O": {"coordination": 3.4, "bond_A": 2.134, "bader_charge_e": -1.37}}, "mean_anion_shifts_from_fluorite_A": {"tetragonal_along_a": 0.345, "polar_along_c": 0.275, "antipolar_along_c": 0.275}}, "gap_eV": {"r²SCAN+rVV10": 3.81, "HSE06": 4.91}}, "uniform_reversal": {"by the tetragonal structure": {"motion": "The threefold oxygens go back through their fluorite sites, and the same layers end polar.", "barrier_meV_per_formula_unit": {"r²SCAN+rVV10": 71.1, "r²SCAN": 69.7, "PBEsol": 65.3, "LDA": 63.3, "HSE06": 65.0}, "polarisation_uC_per_cm2": {"r²SCAN+rVV10": 49.0, "r²SCAN": 47.1, "PBEsol": 49.3, "LDA": 51.4}, "steepest_slope_as_a_field_there_and_back_MV_per_cm": {"r²SCAN+rVV10": [16.1, 11.6], "r²SCAN": [15.2, 11.1], "PBEsol": [15.4, 11.2], "LDA": [15.3, 11.1]}, "reversed_state's_energy_meV_per_formula_unit": {"r²SCAN+rVV10": 26.5, "r²SCAN": 25.7, "PBEsol": 23.1, "LDA": 23.7}, "r²SCAN+rVV10": {"tetragonal_minimum": "a distorted one, in which only 27% of the Hf and Zr that could have eight bonds keep them", "anions'_mean_travel_against_the_cations_A": 0.536, "effective_charge_of_an_anion_over_that_travel_e": -1.94, "images": {"charge_switched_uC_per_cm2": [0.0, 6.3, 13.0, 20.4, 28.2, 35.9, 41.0, 47.8, 58.7, 68.4, 80.9, 90.3, 97.9], "energy_meV_per_formula_unit": [0.0, 9.8, 31.5, 50.9, 57.8, 51.9, 46.3, 52.5, 65.2, 71.0, 58.7, 36.5, 26.5], "largest_force_left_eV_per_A": 0.07}}, "top": {"r²SCAN+rVV10": {"a_b_c_A": [5.213, 5.082, 5.083], "volume_per_cation_site_A3": 33.66, "by_element": {"Eu": {"coordination": 6.9, "bond_A": 2.312, "bader_charge_e": 2.21}, "Hf": {"coordination": 6.3, "bond_A": 2.124, "bader_charge_e": 2.73}, "O": {"coordination": 3.2, "bond_A": 2.133, "bader_charge_e": -1.37}}, "mean_anion_shifts_from_fluorite_A": {"tetragonal_along_a": 0.283, "polar_along_c": -0.095, "antipolar_along_c": -0.078}}, "gap_eV": {"r²SCAN+rVV10": 4.27, "HSE06": 5.39}}}, "with the layers changing roles": {"motion": "The spacer layers turn polar as the polar ones turn into spacers. Halfway is the Pbcn structure, or the tetragonal one where the antipolar shift vanishes.", "barrier_meV_per_formula_unit": {"r²SCAN+rVV10": 91.9, "r²SCAN": 65.7, "PBEsol": 88.6, "HSE06": 54.1}, "HSE06_along_the_band": {"about": "The r²SCAN+rVV10 top is image 8, where the start is 0. HSE06 was run on each inner image whose r²SCAN+rVV10 energy over the start is positive and exceeds 80% of HSE06's at that top, and its highest counts as its top. Its own path wasn't relaxed.", "energy_by_image_meV_per_formula_unit": {"2": 30.3, "3": 44.3, "4": 37.7, "5": 31.5, "6": 30.6, "7": 39.1, "8": 50.4, "9": 54.1, "10": 41.3}}, "another_way": "In r²SCAN+rVV10 this band keeps an antipolar shift halfway, as the Pbcn structure does. A second band to the same state, begun by the tetragonal structure, has a barrier of 66.8 meV per formula unit. So this route's other values aren't for the lowest way to that state. It's also under the other routes' barriers to reversal.", "polarisation_uC_per_cm2": {"r²SCAN+rVV10": 49.0, "r²SCAN": 46.5, "PBEsol": 48.8, "LDA": 51.1}, "steepest_slope_as_a_field_there_and_back_MV_per_cm": {"r²SCAN+rVV10": [16.4, 13.4], "r²SCAN": [13.1, 10.7], "PBEsol": [15.8, 12.9]}, "reversed_state's_energy_meV_per_formula_unit": {"r²SCAN+rVV10": 19.9, "r²SCAN": 18.9, "PBEsol": 19.2, "LDA": 20.8}, "no_field": "In LDA the band takes another way, or is too irregular for one.", "antipolar_shift_near_halfway_A": {"r²SCAN+rVV10": 0.33, "r²SCAN": 0.37, "PBEsol": 0.33, "LDA": 0.02}, "r²SCAN+rVV10": {"anions'_mean_travel_against_the_cations_A": 0.537, "effective_charge_of_an_anion_over_that_travel_e": -1.94, "images": {"charge_switched_uC_per_cm2": [0.0, 9.4, 20.1, 30.6, 40.3, 44.0, 48.0, 51.8, 57.5, 66.7, 77.1, 88.3, 97.9], "energy_meV_per_formula_unit": [0.0, 14.5, 50.1, 77.7, 85.6, 85.2, 85.5, 89.0, 92.0, 84.5, 60.4, 30.9, 19.9], "largest_force_left_eV_per_A": 0.07}}, "top": {"r²SCAN+rVV10": {"a_b_c_A": [5.505, 5.028, 5.141], "volume_per_cation_site_A3": 35.57, "by_element": {"Eu": {"coordination": 6.0, "bond_A": 2.303, "bader_charge_e": 2.21}, "Hf": {"coordination": 5.7, "bond_A": 2.084, "bader_charge_e": 2.73}, "O": {"coordination": 2.9, "bond_A": 2.092, "bader_charge_e": -1.37}}, "mean_anion_shifts_from_fluorite_A": {"tetragonal_along_a": 0.461, "polar_along_c": -0.045, "antipolar_along_c": 0.303}}, "gap_eV": {"r²SCAN+rVV10": 3.96, "HSE06": 5.09}}}, "across the cation planes": {"motion": "The threefold oxygens go on through a plane of cations, by the Pbcm structure. That moves charge the opposite way to the other two routes.", "barrier_meV_per_formula_unit": {"r²SCAN+rVV10": 158.5, "r²SCAN": 169.9, "PBEsol": 159.0, "LDA": 156.7, "HSE06": 186.1}, "polarisation_uC_per_cm2": {"r²SCAN+rVV10": 66.8, "r²SCAN": 68.2, "PBEsol": 66.9, "LDA": 66.6}, "steepest_slope_as_a_field_there_and_back_MV_per_cm": {"r²SCAN+rVV10": [18.0, 17.9], "r²SCAN": [19.0, 18.9], "PBEsol": [18.2, 18.3], "LDA": [18.8, 18.6]}, "reversed_state's_energy_meV_per_formula_unit": {"r²SCAN+rVV10": 4.1, "r²SCAN": 4.2, "PBEsol": 3.7, "LDA": 3.5}, "r²SCAN+rVV10": {"anions'_mean_travel_against_the_cations_A": 0.699, "effective_charge_of_an_anion_over_that_travel_e": -2.04, "images": {"charge_switched_uC_per_cm2": [0.0, 7.1, 16.3, 29.2, 46.5, 66.7, 85.8, 102.5, 116.2, 126.4, 133.7], "energy_meV_per_formula_unit": [0.0, 9.6, 42.7, 87.3, 136.2, 158.4, 139.9, 94.9, 44.8, 13.0, 4.1], "largest_force_left_eV_per_A": 0.04}}, "top": {"r²SCAN+rVV10": {"a_b_c_A": [5.281, 4.986, 4.997], "volume_per_cation_site_A3": 32.9, "by_element": {"Eu": {"coordination": 6.5, "bond_A": 2.33, "bader_charge_e": 2.2}, "Hf": {"coordination": 6.2, "bond_A": 2.113, "bader_charge_e": 2.71}, "O": {"coordination": 3.1, "bond_A": 2.109, "bader_charge_e": -1.36}}, "mean_anion_shifts_from_fluorite_A": {"tetragonal_along_a": 0.354, "polar_along_c": 0.615, "antipolar_along_c": 0.615}}, "gap_eV": {"r²SCAN+rVV10": 3.82, "HSE06": 4.86}}}}, "easiest_uniform_route": {"r²SCAN+rVV10": "with the layers changing roles", "r²SCAN": "with the layers changing roles", "note": "r²SCAN+rVV10 counts the second band with the layers changing roles. The other methods have only the first bands."}, "lowest_free_path_found": {"search": "PET-MAD relaxed 14 paths, towards 3 reversed states. The one that was kept, by its r²SCAN+rVV10 top, began as the route across the cation planes, taken by single rows of oxygen. It has 10 high summits in PET-MAD, of which r²SCAN+rVV10 refined 2. No path began from the second, lower band with the layers changing roles, which might have led to a lower one.", "barrier_meV_per_formula_unit": {"r²SCAN+rVV10": 48.7, "r²SCAN": 54.0, "PBEsol": 48.7, "LDA": 47.4}, "PET-MAD": {"deepest_well_on_the_way_under_both_polar_states_meV_per_formula_unit": 8}, "r²SCAN+rVV10": {"barrier_eV_per_cell": 1.56, "barrier_over_the_lowest_uniform_one": 0.73, "rows_of_oxygen_at_the_top": {"under a fifth of the way": 4, "on their way": 4, "over four fifths of the way": 0}}, "top": {"r²SCAN+rVV10": {"a_b_c_A": [5.241, 5.011, 5.067], "volume_per_cation_site_A3": 33.26, "by_element": {"Eu": {"coordination": 6.2, "bond_A": 2.305, "bader_charge_e": 2.2}, "Hf": {"coordination": 6.6, "bond_A": 2.128, "bader_charge_e": 2.72}, "O": {"coordination": 3.3, "bond_A": 2.13, "bader_charge_e": -1.37}}, "mean_anion_shifts_from_fluorite_A": {"tetragonal_along_a": 0.346, "polar_along_c": 0.474, "antipolar_along_c": 0.476}}, "gap_eV": {"r²SCAN+rVV10": 3.95, "HSE06": 5.04}}}, "changes": {"from": "HfO2, stress-free", "the barrier to uniform reversal by the tetragonal structure, in meV per formula unit": {"r²SCAN+rVV10": -14.5, "r²SCAN": -14.9, "PBEsol": -14.5, "LDA": -15.6, "HSE06": -15.2, "methods_agree_on_the_sign": "yes"}, "the barrier to uniform reversal with the layers changing roles, in meV per formula unit": {"r²SCAN+rVV10": -0.9, "r²SCAN": 0.2, "PBEsol": -1.7, "HSE06": 2.1, "methods_agree_on_the_sign": "too close to tell among these, but there is no value in LDA"}, "the barrier to uniform reversal across the cation planes, in meV per formula unit": {"r²SCAN+rVV10": -9.2, "r²SCAN": -12.1, "LDA": -9.5, "HSE06": -14.0, "methods_agree_on_the_sign": "yes"}, "the barrier on the lowest free path found, in meV per formula unit": {"r²SCAN+rVV10": -12.2, "r²SCAN": -11.4, "PBEsol": -11.3, "LDA": -12.3, "methods_agree_on_the_sign": "yes"}, "the polarisation that reverses by the tetragonal structure, in μC/cm²": {"r²SCAN+rVV10": -4.9, "r²SCAN": -5.1, "PBEsol": -5.1, "LDA": -5.5, "methods_agree_on_the_sign": "yes"}, "the polarisation that reverses across the cation planes, in μC/cm²": {"r²SCAN+rVV10": -1.4, "r²SCAN": -1.1, "PBEsol": -0.8, "LDA": -0.8, "methods_agree_on_the_sign": "yes"}}, "r²SCAN+rVV10_structure_at_the_top_by_the_tetragonal_structure": {"cell_A": [[10.425, 0.0, 0.0], [0.0, 10.163, 0.0], [0.0, 0.0, 10.166]], "fractional_positions": {"Eu": "0.9911 0.0060 0.0223; 0.2525 0.5047 0.2713", "Hf": "0.9946 0.0033 0.5270; 0.0146 0.2480 0.2729; 0.9998 0.2599 0.7742; 0.9922 0.5125 0.0281; 0.9929 0.5020 0.5260; 0.0104 0.7511 0.2734; 0.0020 0.7475 0.7761; 0.2494 0.9999 0.2709; 0.2575 0.0003 0.7676; 0.2371 0.2388 0.0045; 0.2456 0.2447 0.5260; 0.2592 0.5080 0.7795; 0.2455 0.7575 0.0188; 0.2396 0.7380 0.5242; 0.4954 0.0051 0.0196; 0.4883 0.9969 0.5162; 0.5100 0.2392 0.2843; 0.4977 0.2522 0.7748; 0.5159 0.5131 0.0166; 0.4981 0.5016 0.5246; 0.5126 0.7401 0.2766; 0.5025 0.7532 0.7674; 0.7616 0.0069 0.2839; 0.7556 0.0081 0.7716; 0.7371 0.2478 0.0344; 0.7480 0.2470 0.5329; 0.7604 0.5024 0.2798; 0.7570 0.5074 0.7787; 0.7395 0.7615 0.0225; 0.7465 0.7482 0.5247", "O": "0.1460 0.1277 0.1451; 0.0996 0.1032 0.3853; 0.1510 0.1014 0.6315; 0.1119 0.1288 0.8832; 0.1067 0.3702 0.1244; 0.1596 0.3445 0.3802; 0.0846 0.3476 0.6174; 0.1568 0.3655 0.8678; 0.1417 0.6275 0.1269; 0.1022 0.6152 0.3936; 0.1487 0.5988 0.6370; 0.1043 0.6162 0.8847; 0.1030 0.8660 0.1427; 0.1689 0.8548 0.3798; 0.0832 0.8479 0.6233; 0.1523 0.8655 0.8756; 0.3910 0.1699 0.1375; 0.3538 0.1287 0.3955; 0.3997 0.1269 0.6462; 0.3535 0.1268 0.8888; 0.4129 0.3812 0.3858; 0.3435 0.3764 0.6444; 0.3975 0.3810 0.9147; 0.4023 0.6264 0.1426; 0.3677 0.6426 0.4047; 0.3975 0.6253 0.6519; 0.3582 0.6354 0.8969; 0.3349 0.9113 0.1093; 0.4165 0.8968 0.3575; 0.3395 0.8805 0.6207; 0.4043 0.8884 0.8712; 0.6379 0.1132 0.1553; 0.6102 0.1135 0.4074; 0.6449 0.1337 0.6603; 0.5954 0.1449 0.9098; 0.5777 0.3712 0.1474; 0.6626 0.3612 0.3933; 0.5934 0.3788 0.6513; 0.6551 0.3908 0.9053; 0.6540 0.6203 0.1470; 0.6103 0.6109 0.3984; 0.6479 0.6270 0.6498; 0.6076 0.6399 0.8952; 0.5782 0.8564 0.1262; 0.6604 0.8580 0.3803; 0.5909 0.8731 0.6345; 0.6465 0.8928 0.8943; 0.8808 0.1441 0.1603; 0.8564 0.1310 0.4108; 0.8996 0.1299 0.6543; 0.8432 0.1435 0.8969; 0.8402 0.3931 0.1305; 0.9121 0.3867 0.3809; 0.8433 0.3856 0.6407; 0.9094 0.3949 0.8829; 0.8986 0.6325 0.1575; 0.8555 0.6296 0.4058; 0.8959 0.6310 0.6522; 0.8532 0.6332 0.9069; 0.8331 0.8866 0.1379; 0.9133 0.8885 0.3774; 0.8347 0.8960 0.6209; 0.8903 0.8782 0.8696"}}, "notes_on_the_results": {"doubts": ["In LDA the band with the layers changing roles settled on another way than in r²SCAN+rVV10, so its top (59.2 meV per formula unit) isn't counted as this route's barrier."]}, "run_times": ["tighter r²SCAN+rVV10 relaxations of the phases in our DFT code, 15 runs (95 atoms): 74 to 314 s each on 8 vCPUs (AMD EPYC 9755, Intel Xeon 6975P-C).", "one route's r²SCAN+rVV10 relaxations and elastic bands in our DFT code, with starts and steps from PET-MAD, 5 runs (95 atoms): 1,133 to 1,968 s each on 8 vCPUs (AMD EPYC 9755).", "a search for paths with PET-MAD, and its r²SCAN+rVV10 saddles in our DFT code, 2 runs (95 atoms): 1,973 to 2,795 s each on 16 vCPUs (AMD EPYC 9755).", "r²SCAN+rVV10 single points in our DFT code, with a search for lower electronic states and Bader charges (95 atoms): 2,539 s on 8 vCPUs (AMD EPYC 9755).", "the phases, bands and saddle relaxed again in r²SCAN, in our DFT code, with steps from PET-MAD (95 atoms): 2,588 s on 8 vCPUs (AMD EPYC 9755).", "tighter r²SCAN relaxations of the phases in our DFT code (95 atoms): 449 s on 8 vCPUs (AMD EPYC 9755).", "r²SCAN single points in our DFT code, with a search for lower electronic states (95 atoms): 1,394 s on 8 vCPUs (AMD EPYC 9755).", "the phases, bands and saddle relaxed again in PBEsol, in our DFT code, with steps from PET-MAD (95 atoms): 1,754 s on 8 vCPUs (AMD EPYC 9755).", "tighter PBEsol relaxations of the phases in our DFT code (95 atoms): 293 s on 8 vCPUs (AMD EPYC 9755).", "PBEsol single points in our DFT code, with a search for lower electronic states (95 atoms): 619 s on 8 vCPUs (AMD EPYC 9755).", "the phases, bands and saddle relaxed again in LDA, in our DFT code, with steps from PET-MAD (95 atoms): 2,682 s on 8 vCPUs (AMD EPYC 9755).", "tighter LDA relaxations of the phases in our DFT code (95 atoms): 206 s on 8 vCPUs (AMD EPYC 9755).", "LDA single points in our DFT code, with a search for lower electronic states (95 atoms): 608 s on 8 vCPUs (AMD EPYC 9755).", "HSE06 single points in our DFT code, with a search for lower electronic states, 2 runs (95 atoms): 84 to 86 s each on one H100.", "r²SCAN+rVV10 single points in our DFT code, with a search for lower electronic states and Berry phases (95 atoms): 2,674 s on 8 vCPUs (AMD EPYC 9755).", "r²SCAN single points in our DFT code, with a search for lower electronic states and Berry phases (95 atoms): 3,579 s on 8 vCPUs (AMD EPYC 9755).", "PBEsol single points in our DFT code, with a search for lower electronic states and Berry phases (95 atoms): 1,917 s on 8 vCPUs (AMD EPYC 9755).", "LDA single points in our DFT code, with a search for lower electronic states and Berry phases (95 atoms): 1,764 s on 8 vCPUs (AMD EPYC 9755).", "r²SCAN+rVV10 single points in our DFT code, with a search for lower electronic states, 3 runs (95 atoms): 321 to 481 s each on 8 vCPUs (AMD EPYC 9755)."]}